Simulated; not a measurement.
{"formula": "ZrFe10B3", "space_group": "Fm-3m", "property": "magnetocrystalline anisotropy and orbital moments", "method": {"name": "r²SCAN with spin–orbit coupling, by second variation with a local stand-in for r²SCAN's exchange–correlation kernel in the spins' response", "program": "dft", "known_error": "We haven't tested its orbital moments against measurements."}, "notes": ["Orbital moments are means over a site's atoms, within atomic spheres, in second variation, and positive where parallel to the atom's spin.", "The finest k-mesh has 125 points, with 173 empty bands and a smearing of 0.1 eV.", "An element's sites are numbered as they come in the structure.", "The remaining notes are on the crystal's structure and ground state.", "r²SCAN puts the magnetic metals Cr, Fe and Co too low in energy beside many of their compounds, so one that has been made can seem unstable, most of all where that element is among its competing phases.", "r²SCAN can give a metal moments that are too large, or that the real one lacks, and can choose the wrong order."], "structure": {"cell": {"a": 10.8}, "sites": [["Zr", "8c", 0.25, 0.25, 0.25], ["Fe", "32f", 0.3875, 0.3875, 0.3875], ["Fe", "48h", 0, 0.1696, 0.1696], ["B", "24e", 0.2714, 0, 0]], "relaxed_in": "r²SCAN", "starting_structure": "a calculated one from the Alexandria database"}, "values": {"anisotropy_constant_MJ_per_m3": null, "spin_magnetisation_T": 1.73, "orbital_moments_μB": {"spins along a": {"Zr": -0.011, "Fe1": 0.047, "Fe2": 0.048}}}, "ground_state": {"method": "r²SCAN", "program": "dft", "energy_above_hull_meV_per_atom": 154, "magnetic_order": "ferromagnetic"}, "notes_on_the_results": {"notes": ["Spin–orbit coupling is added to the collinear state by second variation. In r²SCAN the spin moments within atomic spheres are Zr −0.48, Fe1 2.24, Fe2 2.71, B −0.22 μB.", "The crystal and its order are cubic, so to second order in the coupling no direction is favoured. The fourth-order constant that is left isn't calculated. In a metal it is usually some hundredths of a MJ/m³, but can be much more where an atom has a large orbital moment."]}, "run_times": {"this_property": ["r²SCAN single point with force-theorem magnetic anisotropy (28 atoms, 5×5×5 k-mesh, spin-polarised): 84 s on 16 vCPUs (Intel Xeon)."]}}